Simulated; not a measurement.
{"formula": "NaCdInF6", "space_group": "P4_2nm", "property": "band gap", "method": {"name": "HSE06, without phonons or spin–orbit coupling, but for the values that name the coupling", "program": "dft"}, "notes": ["HSE06's band edges were sought on its k-mesh, at points where the ground state's bands lie at or near their edges, and where its own levels pointed to a narrower gap. So a place that symmetry doesn't fix is usually taken from those bands, and is only rough.", "Coordinates of k are in the reciprocal axes of the conventional cell."], "values": {"band_gap_eV": 6.1, "gap_type": "indirect", "valence_top_at": "near k = (0.24, 0.24, 0)", "conduction_bottom_at": "Γ", "least_direct_gap_eV": 6.41, "least_direct_gap_at": "Γ", "band_gap_with_spin_orbit_eV": 6.1}, "structure": {"cell": {"a": 5.059, "c": 10.244}, "sites": [["Na", "2a", 0, 0, 0], ["Cd", "2a", 0, 0, 0.3319], ["In", "2a", 0, 0, 0.6656], ["F", "4c", 0.1872, 0.1872, 0.5091], ["F", "4c", 0.1916, 0.1916, 0.8191], ["F", "4c", 0.2089, 0.2089, 0.1694]], "relaxed_in": "r²SCAN", "starting_structure": "a calculated one from the Alexandria database"}, "ground_state": {"method": "r²SCAN", "program": "dft", "energy_above_hull_meV_per_atom": 8, "band_gap_eV": 4.73, "magnetic_order": "none"}, "notes_on_the_results": {"notes": ["Spin–orbit coupling doesn't change the gap in r²SCAN on this structure, and so is taken not to change HSE06's."], "on_the_method": {"known_error": "In our tests on 19 halides to which it gave over 6 eV, HSE06 was 2 eV narrower than the measured gap on average."}}, "run_times": {"this_property": ["HSE06 single point with band energies (18 atoms, 18 k-points, bands at 5 k-points): 12 s on 16 vCPUs (AMD EPYC).", "r²SCAN+SOC single point with band energies (18 atoms, 75 k-points, with a search for the band edges over many further k-points): 87 s on 16 vCPUs (Intel Xeon).", "Together these used 26 vCPU-minutes.", "Of these, the runs added for a study of the band edges with spin–orbit coupling (methods run: r²SCAN+SOC) used 23 vCPU-minutes.", "A calculation may also rest on runs that weren't added for it."]}}